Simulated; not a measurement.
{"formula": "C6H17GeN3S3", "space_group": "P-1", "property": "band gap", "method": {"name": "HSE06, without phonons or spin–orbit coupling, but for the values that name the coupling", "program": "dft", "known_error": "In our tests on crystals of molecules or rare-gas atoms, HSE06's gap was 2 to 4.6 eV narrower than our G₀W₀'s and 3.8 narrower than one measured band gap, though 0.3 above one edge of absorption."}, "notes": ["Coordinates of k are in the reciprocal axes of the conventional cell."], "structure": {"cell": {"a": 7.407, "b": 8.076, "c": 10.282, "alpha": 73.72, "beta": 76.42, "gamma": 89.21}, "sites": [["N", "2i", 0.0542, 0.2967, 0.1547], ["N", "2i", 0.1741, 0.9342, 0.2774], ["N", "2i", 0.3477, 0.6932, 0.4653], ["H", "2i", 0.0399, 0.609, 0.8287], ["H", "2i", 0.038, 0.8888, 0.1296], ["H", "2i", 0.0709, 0.2158, 0.6081], ["H", "2i", 0.0772, 0.5851, 0.5652], ["H", "2i", 0.104, 0.6694, 0.31], ["H", "2i", 0.1179, 0.8466, 0.9121], ["H", "2i", 0.1395, 0.9117, 0.7296], ["H", "2i", 0.1309, 0.3429, 0.0512], ["H", "2i", 0.1429, 0.2856, 0.2212], ["H", "2i", 0.114, 0.8052, 0.558], ["H", "2i", 0.2164, 0.0543, 0.0619], ["H", "2i", 0.3742, 0.5957, 0.4156], ["H", "2i", 0.4178, 0.8306, 0.1796], ["H", "2i", 0.4004, 0.6554, 0.554], ["H", "2i", 0.4062, 0.1612, 0.6504], ["H", "2i", 0.4418, 0.0466, 0.1831], ["H", "2i", 0.4174, 0.9536, 0.4347], ["Ge", "2i", 0.4657, 0.5152, 0.8512], ["C", "2i", 0.0404, 0.8706, 0.8313], ["C", "2i", 0.0791, 0.7699, 0.3655], ["C", "2i", 0.1021, 0.996, 0.1523], ["C", "2i", 0.1428, 0.71, 0.4996], ["C", "2i", 0.3752, 0.9197, 0.2437], ["C", "2i", 0.4457, 0.8604, 0.3744], ["S", "2i", 0.2274, 0.3939, 0.8184], ["S", "2i", 0.3494, 0.3443, 0.3455], ["S", "2i", 0.3767, 0.6695, 1.0075]], "relaxed_in": "r²SCAN+rVV10", "starting_structure": "a measured one from the Crystallography Open Database"}, "values": {"band_gap_eV": 4.07, "gap_type": "indirect", "valence_top_at": "zone-boundary point k = (0, 0.5, 0)", "conduction_bottom_at": "zone-boundary point k = (0.5, 0, 0.5)", "least_direct_gap_eV": 4.14, "least_direct_gap_at": "zone-boundary point k = (0.5, 0, 0.5)", "band_gap_with_spin_orbit_eV": 4.07}, "ground_state": {"method": "r²SCAN+rVV10", "program": "dft", "energy_above_hull_meV_per_atom": 87, "band_gap_eV": 3.22, "magnetic_order": "none"}, "notes_on_the_results": {"notes": ["Spin–orbit coupling doesn't change the gap in r²SCAN on this structure, and so is taken not to change HSE06's."]}, "run_times": {"this_property": ["HSE06 single point with band energies (60 atoms, 12 k-points, bands at 6 k-points): 20 s on 16 vCPUs (AMD EPYC).", "r²SCAN single point, 2 runs (60 atoms): 8 s (18 k-points) and 15 s (75 k-points) on 16 vCPUs (AMD EPYC).", "r²SCAN single point with band energies, 3 runs (60 atoms, 18 k-points): from 11 s (bands at 30 k-points) to 20 s (bands at 82 k-points) on 16 vCPUs (AMD EPYC), summing to 44 s.", "r²SCAN+SOC single point with band energies (60 atoms, 18 k-points, with a search for the band edges over many further k-points): 22 s on 16 vCPUs (AMD EPYC).", "Together these used 29 vCPU-minutes.", "Of these, the runs added for a study of the band edges with spin–orbit coupling (methods run: r²SCAN, r²SCAN+SOC) used 24 vCPU-minutes.", "A calculation may also rest on runs that weren't added for it."]}}